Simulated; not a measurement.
{"formula": "Sn", "space_group": "P6_3/mmc", "property": "orbital make-up of the electronic states", "method": {"name": "r²SCAN, with Löwdin's projections of the states", "program": "our DFT code", "known_error": "In our tests on 61 crystals, our DFT code and VASP agreed within 0.05 eV on a centre and 1 point on a share nine times in ten, but another choice of orbitals often changes a share by 10 to 60% of itself, and typically moves a centre by 0.1 eV, or by 0.3 for an early metal's d and 0.7 for a metal's p."}, "notes": ["Our DFT code projects the states on free atoms' orbitals, made orthogonal by Löwdin's method, and our own script averages over energy, so counts and shares are approximate.", "A shell's centre is the mean energy of the middle 80% of its filled states, over all its element's atoms, and its marks are the means around their 10% and 90% points. Its count includes its share of the bonds, so a formally empty shell has one too.", "Energies are from the Fermi level, and states are counted down to −17 eV. A shell may have gaps between its marks, so its centre is a mean and needn't be a level. Weight in a distant band can pull a mark far out, and the centre too.", "Densities of states are of both spins, and are converged to about 5%, except beside narrow peaks and in dips. Those at the Fermi level are averaged over about 0.1 eV, so beside a steep edge they take in its tail.", "The rest of the states lies in shells that aren't named, such as most elements' outer s, or in no orbital, as between the atoms.", "These states are calculated without spin–orbit coupling, which would split Sn 5p.", "The remaining notes are on the crystal's structure and ground state.", "r²SCAN puts grey tin, the reference for Sn, about 0.1 eV per atom too far below white tin, the metal (against the real difference in Mehl et al., arXiv:2010.07168). So a metal's formation energy can be about 0.1 eV too high for each Sn atom, as our fit to measured intermetallics also finds, with a wide scatter. That changes its energy above the hull only where elemental Sn is a competing phase."], "caution": "The crystal's structure or ground state is in some doubt; see the notes after the results.", "structure": {"cell": {"a": 3.367, "c": 11.06}, "sites": [["Sn", "2a", 0, 0, 0], ["Sn", "2c", "1/3", "2/3", 0.25]], "relaxed_in": "r²SCAN", "starting_structure": "a calculated one from the Open Quantum Materials Database"}, "values": {"filled_shells": {"Sn 5s": {"electrons_per_atom": 1.7, "centre_eV": -6.49, "lower_mark_eV": -10.0, "upper_mark_eV": -1.8}, "Sn 5p": {"electrons_per_atom": 2.2, "centre_eV": -3.4, "lower_mark_eV": -8.7, "upper_mark_eV": -0.5}}, "states_at_the_fermi_level_per_eV_per_atom": 0.53, "mean_states_per_eV_per_atom_in_ranges_from_the_fermi_level": {"−1.5 to 0 eV": 0.51, "−0.3 to 0 eV": 0.52, "0 to 0.3 eV": 0.53, "0 to 1.5 eV": 0.55}, "shares_at_the_fermi_level_percent": {"Sn 5p": 81, "Sn 5s": 16, "the rest": 3}, "states_at_the_fermi_level_per_eV_per_atom_of_its_element": {"Sn 5s": 0.085, "Sn 5p": 0.43}}, "ground_state": {"method": "r²SCAN", "program": "our DFT code", "energy_above_hull_meV_per_atom": 247, "magnetic_order": "none"}, "notes_on_the_results": {"notes": ["Within 1.5 eV of the Fermi level the density of states, per eV and atom and averaged over about 0.1 eV, is highest (0.59) at +1.25 eV. Within 1.5 eV of the Fermi level it is lowest (0.45) at −0.85 eV.", "The remaining notes are on the crystal's structure and ground state.", "Another structure of this formula, a measured one (COD 9008568) in space group Fd-3m, lies 247 meV per atom below the crystal."]}, "run_times": {"this_property": ["Our DFT code, r²SCAN single point with density of states (4 atoms, 576 k-points, 2,904-point k-mesh for the density of states): 20 s on 4 vCPUs (Intel Xeon)."]}}